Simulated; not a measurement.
{"formula": "YPdGa", "space_group": "Pnma", "property": "surface energy and work function", "of": {"face": "(1 0 0)", "termination": "Y, with Ga at 1.17 Å beneath it as cut"}, "method": {"name": "r²SCAN on a slab", "program": "dft", "known_error": "In our r²SCAN tests, work functions were 0.2 eV too low on average and up to 0.7 (37 faces of 16 crystals), and five elements' mean surface energies within 21% of measurement; compounds' are untested."}, "notes": ["The surface stress is rough: in our test on one face of a metal, it went from 0.8 to 1.9 N/m with the mesh and the thickness.", "The cut breaks 17.8 Y–Ga (3.10 to 3.15 Å), 17.8 Y–Pd (3.19 to 3.34 Å), 5.9 Pd–Ga (2.75 Å) and 5.9 Y–Y (3.57 Å) bonds per nm², for the two new faces together.", "The slab is bare and stoichiometric. A learned potential (PET-OMat) chose its cut and starting positions, from which r²SCAN relaxed it. A reconstruction may have been missed, and no other thickness was tried."], "caution": "The crystal's structure or ground state is in some doubt; see the notes after the results.", "values": {"surface_energy_J_per_m2": 1.43, "work_function_eV": 2.77, "tensile_surface_stress_averaged_over_directions_N_per_m": 0.6, "outer_atoms_move_out_from_slab_middle_A": {"Y": -0.29}}, "structure": {"cell": {"a": 6.986, "b": 4.46, "c": 7.548}, "sites": [["Y", "4c", 0.015, 0.25, 0.2018], ["Pd", "4c", 0.2891, 0.25, 0.9085], ["Ga", "4c", 0.1826, 0.25, 0.5796]], "relaxed_in": "r²SCAN", "starting_structure": "a calculated one from the Materials Project", "slab": {"atoms": 24, "thickness_A": 14.0, "surface_cell": {"a": 4.46, "b": 7.55, "gamma": 90.0}}}, "ground_state": {"method": "r²SCAN", "program": "dft", "energy_above_hull_meV_per_atom": 0, "magnetic_order": "none"}, "notes_on_the_results": {"notes": ["Another cut of this face gives 1.39 J/m², as the mean of its two sides.", "Another cut of this face gives 1.42 J/m², as the mean of its two sides.", "The remaining notes are on the crystal's structure and ground state.", "Learned potentials relaxed some other structures of this formula and put them higher, and DFT didn't calculate them, so one may still be lower."]}, "run_times": {"this_property": ["The learned potential PET-OMat, first guess at the structure, which DFT may not use (12 atoms): 10 s on 4 vCPUs (AMD EPYC).", "The learned potential PET-OMat, screening and relaxations of candidate slabs, 3 runs (at most 112 atoms): from 67 s (1 face) to 5.5 min (13 faces) on 16 vCPUs (AMD EPYC), summing to 7.9 min.", "r²SCAN relaxation in a fixed cell, 6 runs (cell with vacuum): from 29 s (24 atoms, 45 k-points, 5 steps) to 1.9 min (48 atoms, 27 k-points, 6 steps) on 16 vCPUs (AMD EPYC), summing to 5.8 min.", "r²SCAN single point, 10 runs: from 24 s (12 atoms, 936 k-points) to 2.6 min (48 atoms, 52 k-points, cell with vacuum) on 16 vCPUs (AMD EPYC), summing to 8.5 min.", "Together these used 5.9 vCPU-hours.", "These runs were for 6 cuts of its faces together."]}}